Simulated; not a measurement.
{"material": "amorphous Nd₀.₇Ta₀.₃O₁.₈ on GaN", "family": "amorphous insulators on GaN and silicon carbide", "design": {"channel": "GaN", "host": "Nd", "guest": "Ta", "share": 0.3, "nitrogen": 0}, "what": "one periodic stack of amorphous Nd₀.₇Ta₀.₃O₁.₈ and GaN(0001), with two interfaces", "formula": "Ga120Nd25Ta11H18N120O74", "method": "Quenched from the melt with the learned potential PET-MAD, and partly relaxed in r²SCAN (our DFT code) with the channel's inner planes held. The barriers use this stack's line-up, HSE06 edges for the channel, and dielectric-dependent PBE0 edges for the vibrating glass. The channel is two mirrored halves, whose backs are capped with hydrogen and face each other across a gap.", "check_against_measurements": {"summary": "Barriers for holes were compared with 18 photoemission values from three groups, mostly of simple oxides on GaN. A change of insulator within one group's values was 0.63 eV off, against 1.03 eV for predicting no change, but among the metal oxides alone it was hardly better than predicting no change. Barriers for electrons failed the same check (1.6 eV off, no better than no change), and oxynitrides, the interface's own dipole and the other properties are unchecked.", "properties": {"barrier for holes": {"bar": "missed, with an error in a change of 0.63 eV, where 0.5 was allowed and predicting no change gives 1.03", "least_change_taken_as_resolved": "0.65 eV"}}, "failed": {"barrier for electrons": "an error in a change of 1.63 eV, against a bar of 0.50 and 1.60 for predicting no change"}}, "caveats": ["The learned potential treated Nd as La. DFT has Nd with its 4f shell in the core, so the edges leave out any 4f levels.", "The hybrid's gaps of these glasses can miss those of real films by about 2 eV either way. Silica's is 9.9 eV against a measured 8.9 (Afanas'ev and Stesmans, 2000), and MgO's barriers on GaN are 2.3 eV for holes and 0.1 for electrons, against a measured 1.2 and 2.8 (Supardan and colleagues, 2019)."], "caution": "Some of these results are doubtful; see the notes after them.", "quench_ps": 13.8, "barriers_ev": {"electrons": 2.157, "holes": 0.225}, "r2scan_gap_at_one_k_point_ev": 1.801, "largest_force_left_ev_angstrom": 0.093, "structure_from_learned_potential": {"lattice_angstrom": [[9.567, 5.524, 0.0], [-9.567, 5.524, 0.0], [0.0, 0.0, 47.606]], "sites_fractional": [["Ga", 0.0015, 0.5006, 0.5834], ["Ga", 0.1623, 0.8312, 0.5869], ["Ga", 0.9944, 0.0031, 0.5919], ["Ga", 0.171, 0.3366, 0.5836], ["Ga", 0.3192, 0.6537, 0.5903], ["Ga", 0.3315, 0.1605, 0.591], ["Ga", 0.5057, 0.504, 0.592], ["Ga", 0.6639, 0.8336, 0.5825], ["Ga", 0.4906, 0.9959, 0.5904], ["Ga", 0.6767, 0.3244, 0.5898], ["Ga", 0.8327, 0.6671, 0.5897], ["Ga", 0.8217, 0.1756, 0.5893], ["N", 0.1641, 0.6654, 0.5734], ["N", 0.3292, 0.9972, 0.5747], ["N", 0.1655, 0.166, 0.5769], ["N", 0.3397, 0.4985, 0.575], ["N", 0.4902, 0.8252, 0.578], ["N", 0.5054, 0.3325, 0.5798], ["N", 0.6685, 0.6684, 0.5752], ["N", 0.8279, 0.0076, 0.5764], ["N", 0.6527, 0.1541, 0.5732], ["N", 0.8331, 0.4992, 0.5757], ["N", 0.9953, 0.8364, 0.5767], ["N", 0.9999, 0.3313, 0.5761], ["Ga", 0.1675, 0.6677, 0.5332], ["Ga", 0.3337, 0.0003, 0.5345], ["Ga", 0.1669, 0.1648, 0.5348], ["Ga", 0.336, 0.5013, 0.5341], ["Ga", 0.4971, 0.8331, 0.5348], ["Ga", 0.5004, 0.3328, 0.5364], ["Ga", 0.6667, 0.6652, 0.534], ["Ga", 0.8344, 0.0024, 0.5345], ["Ga", 0.6644, 0.1648, 0.5336], ["Ga", 0.8319, 0.4999, 0.5341], ["Ga", 0.9992, 0.8338, 0.5352], ["Ga", 0.9992, 0.3321, 0.5334], ["N", 0.0, 0.5, 0.5214], ["N", 0.1667, 0.8333, 0.5214], ["N", 0.0, 0.0, 0.5214], ["N", 0.1667, 0.3333, 0.5214], ["N", 0.3333, 0.6667, 0.5214], ["N", 0.3333, 0.1667, 0.5214], ["N", 0.5, 0.5, 0.5214], ["N", 0.6667, 0.8333, 0.5214], ["N", 0.5, 0.0, 0.5214], ["N", 0.6667, 0.3333, 0.5214], ["N", 0.8333, 0.6667, 0.5214], ["N", 0.8333, 0.1667, 0.5214], ["Ga", 0.0, 0.5, 0.4803], ["Ga", 0.1667, 0.8333, 0.4803], ["Ga", 0.0, 0.0, 0.4803], ["Ga", 0.1667, 0.3333, 0.4803], ["Ga", 0.3333, 0.6667, 0.4803], ["Ga", 0.3333, 0.1667, 0.4803], ["Ga", 0.5, 0.5, 0.4803], ["Ga", 0.6667, 0.8333, 0.4803], ["Ga", 0.5, 0.0, 0.4803], ["Ga", 0.6667, 0.3333, 0.4803], ["Ga", 0.8333, 0.6667, 0.4803], ["Ga", 0.8333, 0.1667, 0.4803], ["N", 0.1667, 0.6667, 0.4668], ["N", 0.3333, 1.0, 0.4668], ["N", 0.1667, 0.1667, 0.4668], ["N", 0.3333, 0.5, 0.4668], ["N", 0.5, 0.8333, 0.4668], ["N", 0.5, 0.3333, 0.4668], ["N", 0.6667, 0.6667, 0.4668], ["N", 0.8333, 1.0, 0.4668], ["N", 0.6667, 0.1667, 0.4668], ["N", 0.8333, 0.5, 0.4668], ["N", 0.0, 0.8333, 0.4668], ["N", 1.0, 0.3333, 0.4668], ["Ga", 0.1667, 0.6667, 0.4257], ["Ga", 0.3333, 1.0, 0.4257], ["Ga", 0.1667, 0.1667, 0.4257], ["Ga", 0.3333, 0.5, 0.4257], ["Ga", 0.5, 0.8333, 0.4257], ["Ga", 0.5, 0.3333, 0.4257], ["Ga", 0.6667, 0.6667, 0.4257], ["Ga", 0.8333, 1.0, 0.4257], ["Ga", 0.6667, 0.1667, 0.4257], ["Ga", 0.8333, 0.5, 0.4257], ["Ga", 0.0, 0.8333, 0.4257], ["Ga", 1.0, 0.3333, 0.4257], ["N", 0.0, 0.5, 0.4123], ["N", 0.1667, 0.8333, 0.4123], ["N", 0.0, 0.0, 0.4123], ["N", 0.1667, 0.3333, 0.4123], ["N", 0.3333, 0.6667, 0.4123], ["N", 0.3333, 0.1667, 0.4123], ["N", 0.5, 0.5, 0.4123], ["N", 0.6667, 0.8333, 0.4123], ["N", 0.5, 0.0, 0.4123], ["N", 0.6667, 0.3333, 0.4123], ["N", 0.8333, 0.6667, 0.4123], ["N", 0.8333, 0.1667, 0.4123], ["Ga", 0.0, 0.5, 0.3711], ["Ga", 0.1667, 0.8333, 0.3711], ["Ga", 0.0, 0.0, 0.3711], ["Ga", 0.1667, 0.3333, 0.3711], ["Ga", 0.3333, 0.6667, 0.3711], ["Ga", 0.3333, 0.1667, 0.3711], ["Ga", 0.5, 0.5, 0.3711], ["Ga", 0.6667, 0.8333, 0.3711], ["Ga", 0.5, 0.0, 0.3711], ["Ga", 0.6667, 0.3333, 0.3711], ["Ga", 0.8333, 0.6667, 0.3711], ["Ga", 0.8333, 0.1667, 0.3711], ["N", 0.1667, 0.6667, 0.3577], ["N", 0.3333, 1.0, 0.3577], ["N", 0.1667, 0.1667, 0.3577], ["N", 0.3333, 0.5, 0.3577], ["N", 0.5, 0.8333, 0.3577], ["N", 0.5, 0.3333, 0.3577], ["N", 0.6667, 0.6667, 0.3577], ["N", 0.8333, 1.0, 0.3577], ["N", 0.6667, 0.1667, 0.3577], ["N", 0.8333, 0.5, 0.3577], ["N", 0.0, 0.8333, 0.3577], ["N", 1.0, 0.3333, 0.3577], ["H", 0.3333, 1.0, 0.3363], ["H", 0.1667, 0.1667, 0.3363], ["H", 0.3333, 0.5, 0.3363], ["H", 0.5, 0.8333, 0.3363], ["H", 0.6667, 0.6667, 0.3363], ["H", 0.6667, 0.1667, 0.3363], ["H", 0.8333, 0.5, 0.3363], ["H", 0.0, 0.8333, 0.3363], ["H", 1.0, 0.3333, 0.3363], ["Ga", 0.0092, 0.5034, 0.0016], ["Ga", 0.1679, 0.8336, 0.9988], ["Ga", 0.9984, 0.0018, 0.9963], ["Ga", 0.1752, 0.3367, 0.9964], ["Ga", 0.3359, 0.6712, 0.003], ["Ga", 0.3435, 0.1705, 0.9985], ["Ga", 0.5047, 0.4983, 0.003], ["Ga", 0.6665, 0.8294, 0.998], ["Ga", 0.5043, 0.0012, 0.9982], ["Ga", 0.6721, 0.3355, 0.0028], ["Ga", 0.8355, 0.6658, 0.0097], ["Ga", 0.8383, 0.1745, 0.9993], ["N", 0.1695, 0.6721, 0.015], ["N", 0.3359, 0.9998, 0.0117], ["N", 0.1698, 0.1647, 0.0107], ["N", 0.3379, 0.5024, 0.0134], ["N", 0.5063, 0.8374, 0.0133], ["N", 0.5033, 0.3322, 0.0151], ["N", 0.6693, 0.6683, 0.0149], ["N", 0.8337, 0.0011, 0.0114], ["N", 0.6683, 0.1664, 0.0135], ["N", 0.8412, 0.5016, 0.0154], ["N", 0.0019, 0.8377, 0.0125], ["N", 0.009, 0.3357, 0.013], ["Ga", 0.1668, 0.6677, 0.0553], ["Ga", 0.3345, 0.0004, 0.0537], ["Ga", 0.1672, 0.1668, 0.053], ["Ga", 0.3324, 0.4992, 0.0546], ["Ga", 0.5016, 0.8349, 0.0544], ["Ga", 0.4995, 0.3321, 0.0555], ["Ga", 0.6648, 0.6676, 0.0561], ["Ga", 0.8336, 0.0002, 0.0533], ["Ga", 0.6667, 0.1653, 0.0545], ["Ga", 0.8344, 0.498, 0.0565], ["Ga", 0.0036, 0.8375, 0.0551], ["Ga", 0.0017, 0.3329, 0.0541], ["N", 0.0, 0.5, 0.068], ["N", 0.1667, 0.8333, 0.068], ["N", 0.0, 0.0, 0.068], ["N", 0.1667, 0.3333, 0.068], ["N", 0.3333, 0.6667, 0.068], ["N", 0.3333, 0.1667, 0.068], ["N", 0.5, 0.5, 0.068], ["N", 0.6667, 0.8333, 0.068], ["N", 0.5, 0.0, 0.068], ["N", 0.6667, 0.3333, 0.068], ["N", 0.8333, 0.6667, 0.068], ["N", 0.8333, 0.1667, 0.068], ["Ga", 0.0, 0.5, 0.1091], ["Ga", 0.1667, 0.8333, 0.1091], ["Ga", 0.0, 0.0, 0.1091], ["Ga", 0.1667, 0.3333, 0.1091], ["Ga", 0.3333, 0.6667, 0.1091], ["Ga", 0.3333, 0.1667, 0.1091], ["Ga", 0.5, 0.5, 0.1091], ["Ga", 0.6667, 0.8333, 0.1091], ["Ga", 0.5, 0.0, 0.1091], ["Ga", 0.6667, 0.3333, 0.1091], ["Ga", 0.8333, 0.6667, 0.1091], ["Ga", 0.8333, 0.1667, 0.1091], ["N", 0.1667, 0.6667, 0.1226], ["N", 0.3333, 1.0, 0.1226], ["N", 0.1667, 0.1667, 0.1226], ["N", 0.3333, 0.5, 0.1226], ["N", 0.5, 0.8333, 0.1226], ["N", 0.5, 0.3333, 0.1226], ["N", 0.6667, 0.6667, 0.1226], ["N", 0.8333, 1.0, 0.1226], ["N", 0.6667, 0.1667, 0.1226], ["N", 0.8333, 0.5, 0.1226], ["N", 0.0, 0.8333, 0.1226], ["N", 1.0, 0.3333, 0.1226], ["Ga", 0.1667, 0.6667, 0.1637], ["Ga", 0.3333, 1.0, 0.1637], ["Ga", 0.1667, 0.1667, 0.1637], ["Ga", 0.3333, 0.5, 0.1637], ["Ga", 0.5, 0.8333, 0.1637], ["Ga", 0.5, 0.3333, 0.1637], ["Ga", 0.6667, 0.6667, 0.1637], ["Ga", 0.8333, 1.0, 0.1637], ["Ga", 0.6667, 0.1667, 0.1637], ["Ga", 0.8333, 0.5, 0.1637], ["Ga", 0.0, 0.8333, 0.1637], ["Ga", 1.0, 0.3333, 0.1637], ["N", 0.0, 0.5, 0.1771], ["N", 0.1667, 0.8333, 0.1771], ["N", 0.0, 0.0, 0.1771], ["N", 0.1667, 0.3333, 0.1771], ["N", 0.3333, 0.6667, 0.1771], ["N", 0.3333, 0.1667, 0.1771], ["N", 0.5, 0.5, 0.1771], ["N", 0.6667, 0.8333, 0.1771], ["N", 0.5, 0.0, 0.1771], ["N", 0.6667, 0.3333, 0.1771], ["N", 0.8333, 0.6667, 0.1771], ["N", 0.8333, 0.1667, 0.1771], ["Ga", 0.0, 0.5, 0.2182], ["Ga", 0.1667, 0.8333, 0.2182], ["Ga", 0.0, 0.0, 0.2182], ["Ga", 0.1667, 0.3333, 0.2182], ["Ga", 0.3333, 0.6667, 0.2182], ["Ga", 0.3333, 0.1667, 0.2182], ["Ga", 0.5, 0.5, 0.2182], ["Ga", 0.6667, 0.8333, 0.2182], ["Ga", 0.5, 0.0, 0.2182], ["Ga", 0.6667, 0.3333, 0.2182], ["Ga", 0.8333, 0.6667, 0.2182], ["Ga", 0.8333, 0.1667, 0.2182], ["N", 0.1667, 0.6667, 0.2317], ["N", 0.3333, 1.0, 0.2317], ["N", 0.1667, 0.1667, 0.2317], ["N", 0.3333, 0.5, 0.2317], ["N", 0.5, 0.8333, 0.2317], ["N", 0.5, 0.3333, 0.2317], ["N", 0.6667, 0.6667, 0.2317], ["N", 0.8333, 1.0, 0.2317], ["N", 0.6667, 0.1667, 0.2317], ["N", 0.8333, 0.5, 0.2317], ["N", 0.0, 0.8333, 0.2317], ["N", 1.0, 0.3333, 0.2317], ["H", 0.3333, 1.0, 0.2531], ["H", 0.1667, 0.1667, 0.2531], ["H", 0.3333, 0.5, 0.2531], ["H", 0.5, 0.8333, 0.2531], ["H", 0.6667, 0.6667, 0.2531], ["H", 0.6667, 0.1667, 0.2531], ["H", 0.8333, 0.5, 0.2531], ["H", 0.0, 0.8333, 0.2531], ["H", 1.0, 0.3333, 0.2531], ["O", 0.4099, 0.0898, 0.679], ["Ta", 0.2778, 0.2264, 0.854], ["O", 0.2436, 0.573, 0.6236], ["Nd", 0.6515, 0.1808, 0.6598], ["O", 0.3532, 0.4244, 0.8547], ["Nd", 0.9266, 0.9482, 0.6716], ["O", 0.6732, 0.0316, 0.8404], ["O", 0.6023, 0.5024, 0.7635], ["O", 0.3916, 0.1947, 0.9597], ["O", 0.3255, 0.8228, 0.9151], ["O", 0.7845, 0.2818, 0.6178], ["O", 0.1691, 0.5063, 0.6838], ["Ta", 0.0577, 0.7214, 0.7549], ["O", 0.4574, 0.2491, 0.8557], ["O", 0.5318, 0.557, 0.6287], ["O", 0.5548, 0.334, 0.6526], ["Ta", 0.7993, 0.1601, 0.8691], ["Ta", 0.2739, 0.9509, 0.6501], ["O", 0.3715, 0.9363, 0.8149], ["O", 0.6063, 0.0924, 0.7244], ["O", 0.8121, 0.6313, 0.6274], ["O", 0.0757, 0.9087, 0.7523], ["O", 0.2148, 0.3445, 0.9589], ["O", 0.9016, 0.2439, 0.9032], ["O", 0.1699, 0.8007, 0.624], ["Ta", 0.7832, 0.1058, 0.721], ["O", 0.7139, 0.7569, 0.8454], ["O", 0.0374, 0.5921, 0.8574], ["Nd", 0.6029, 0.507, 0.8703], ["O", 0.1767, 0.0026, 0.8472], ["O", 0.1975, 0.5408, 0.9153], ["O", 0.771, 0.2824, 0.7938], ["O", 0.1095, 0.8946, 0.6702], ["O", 0.9299, 0.9608, 0.7969], ["Nd", 0.9564, 0.2257, 0.7971], ["O", 0.5357, 0.4948, 0.9649], ["O", 0.028, 0.5264, 0.9632], ["O", 0.5145, 0.0036, 0.9588], ["Ta", 0.4156, 0.2753, 0.6843], ["O", 0.2275, 0.2212, 0.6855], ["Nd", 0.1532, 0.4644, 0.8672], ["Ta", 0.6765, 0.5511, 0.6571], ["O", 0.5576, 0.6611, 0.8972], ["O", 0.6568, 0.7999, 0.9597], ["O", 0.3181, 0.6907, 0.8538], ["O", 0.7945, 0.4997, 0.6765], ["Ta", 0.5556, 0.3677, 0.9396], ["O", 0.942, 0.0529, 0.7165], ["Nd", 0.1726, 0.8152, 0.8751], ["Ta", 0.1795, 0.6749, 0.9393], ["Nd", 0.5529, 0.8146, 0.8668], ["O", 0.6992, 0.5113, 0.8246], ["O", 0.4516, 0.2101, 0.7842], ["Ta", 0.9424, 0.9807, 0.7564], ["O", 0.3222, 0.6843, 0.9646], ["O", 0.9804, 0.9861, 0.9566], ["O", 0.5832, 0.0162, 0.8982], ["Nd", 0.2209, 0.0029, 0.7983], ["O", 0.2455, 0.7588, 0.7592], ["O", 0.1449, 0.1867, 0.8826], ["O", 0.7945, 0.9841, 0.8862], ["O", 0.4906, 0.2951, 0.7189], ["Nd", 0.3764, 0.8783, 0.7167], ["O", 0.7888, 0.7991, 0.749], ["O", 0.063, 0.7466, 0.7971], ["O", 0.7145, 0.514, 0.9182], ["O", 0.7659, 0.0668, 0.6812], ["Nd", 0.0482, 0.6222, 0.6721], ["O", 0.3078, 0.8094, 0.6701], ["Nd", 0.7626, 0.0073, 0.9351], ["O", 0.9792, 0.849, 0.8931], ["O", 0.9526, 0.0115, 0.6277], ["Nd", 0.7062, 0.6952, 0.7982], ["Nd", 0.9066, 0.7533, 0.9338], ["O", 0.4809, 0.7584, 0.7076], ["Nd", 0.1923, 0.1643, 0.9307], ["O", 0.4877, 0.0131, 0.6288], ["Nd", 0.4205, 0.5782, 0.9359], ["Nd", 0.373, 0.3878, 0.7822], ["Nd", 0.9067, 0.5123, 0.8179], ["Nd", 0.1433, 0.3323, 0.7163], ["O", 0.5894, 0.2321, 0.9193], ["O", 0.4746, 0.6348, 0.7955], ["O", 0.8981, 0.2937, 0.7227], ["Ta", 0.4566, 0.0332, 0.9229], ["O", 0.1051, 0.4596, 0.8086], ["O", 0.0253, 0.6488, 0.9152], ["O", 0.2114, 0.2141, 0.8169], ["O", 0.9583, 0.2091, 0.847], ["O", 0.2855, 0.1002, 0.6273], ["O", 0.4874, 0.4817, 0.6823], ["Nd", 0.9366, 0.9538, 0.8554], ["Nd", 0.3035, 0.6969, 0.8045], ["O", 0.7564, 0.2985, 0.8591], ["O", 0.3047, 0.0424, 0.9075], ["Nd", 0.383, 0.6292, 0.6626], ["O", 0.0944, 0.1869, 0.7617], ["O", 0.0913, 0.7176, 0.7154], ["Nd", 0.6626, 0.3319, 0.7545], ["O", 0.7012, 0.3747, 0.9655], ["O", 0.8012, 0.0499, 0.7593], ["O", 0.7248, 0.7171, 0.6774], ["O", 0.8398, 0.1987, 0.9611], ["Nd", 0.5672, 0.1641, 0.8238], ["O", 0.8994, 0.5477, 0.7601], ["Nd", 0.5733, 0.625, 0.7251], ["O", 0.3405, 0.4646, 0.74], ["O", 0.4236, 0.3703, 0.9139], ["O", 0.1412, 0.814, 0.9601], ["Nd", 0.8595, 0.3873, 0.9297]]}, "structure_after_r2scan": {"lattice_angstrom": [[9.567, 5.524, 0.0], [-9.567, 5.524, 0.0], [0.0, 0.0, 47.606]], "sites_fractional": [["Ga", 0.0049, 0.5001, 0.5862], ["Ga", 0.162, 0.831, 0.5876], ["Ga", 0.994, 0.0068, 0.5934], ["Ga", 0.173, 0.3544, 0.5903], ["Ga", 0.3164, 0.6464, 0.5887], ["Ga", 0.3273, 0.161, 0.592], ["Ga", 0.5058, 0.506, 0.5921], ["Ga", 0.6645, 0.8334, 0.5841], ["Ga", 0.4887, 0.9962, 0.5911], ["Ga", 0.6769, 0.3252, 0.5906], ["Ga", 0.8333, 0.668, 0.59], ["Ga", 0.8208, 0.1758, 0.5899], ["N", 0.1643, 0.6658, 0.5735], ["N", 0.3278, 0.9983, 0.5751], ["N", 0.1646, 0.1754, 0.579], ["N", 0.3439, 0.4988, 0.5738], ["N", 0.489, 0.8242, 0.5788], ["N", 0.505, 0.3325, 0.5803], ["N", 0.6695, 0.6693, 0.5752], ["N", 0.8266, 0.0075, 0.5766], ["N", 0.6515, 0.1543, 0.5736], ["N", 0.8358, 0.5001, 0.5764], ["N", 0.9961, 0.8387, 0.5771], ["N", 0.9966, 0.3302, 0.5759], ["Ga", 0.1666, 0.6672, 0.5335], ["Ga", 0.3334, 0.0005, 0.5349], ["Ga", 0.1667, 0.1682, 0.5367], ["Ga", 0.335, 0.4992, 0.5341], ["Ga", 0.497, 0.8328, 0.5353], ["Ga", 0.5003, 0.3327, 0.5369], ["Ga", 0.6665, 0.6653, 0.5344], ["Ga", 0.8344, 0.0026, 0.5351], ["Ga", 0.6645, 0.1649, 0.5341], ["Ga", 0.8331, 0.4999, 0.5349], ["Ga", 0.9992, 0.8346, 0.5357], ["Ga", 1.0, 0.3321, 0.5346], ["N", 0.0, 0.5, 0.5214], ["N", 0.1667, 0.8333, 0.5214], ["N", 0.0, 0.0, 0.5214], ["N", 0.1667, 0.3333, 0.5214], ["N", 0.3333, 0.6667, 0.5214], ["N", 0.3333, 0.1667, 0.5214], ["N", 0.5, 0.5, 0.5214], ["N", 0.6667, 0.8333, 0.5214], ["N", 0.5, 0.0, 0.5214], ["N", 0.6667, 0.3333, 0.5214], ["N", 0.8333, 0.6667, 0.5214], ["N", 0.8333, 0.1667, 0.5214], ["Ga", 0.0, 0.5, 0.4803], ["Ga", 0.1667, 0.8333, 0.4803], ["Ga", 0.0, 0.0, 0.4803], ["Ga", 0.1667, 0.3333, 0.4803], ["Ga", 0.3333, 0.6667, 0.4803], ["Ga", 0.3333, 0.1667, 0.4803], ["Ga", 0.5, 0.5, 0.4803], ["Ga", 0.6667, 0.8333, 0.4803], ["Ga", 0.5, 0.0, 0.4803], ["Ga", 0.6667, 0.3333, 0.4803], ["Ga", 0.8333, 0.6667, 0.4803], ["Ga", 0.8333, 0.1667, 0.4803], ["N", 0.1667, 0.6667, 0.4668], ["N", 0.3333, 1.0, 0.4668], ["N", 0.1667, 0.1667, 0.4668], ["N", 0.3333, 0.5, 0.4668], ["N", 0.5, 0.8333, 0.4668], ["N", 0.5, 0.3333, 0.4668], ["N", 0.6667, 0.6667, 0.4668], ["N", 0.8333, 1.0, 0.4668], ["N", 0.6667, 0.1667, 0.4668], ["N", 0.8333, 0.5, 0.4668], ["N", 0.0, 0.8333, 0.4668], ["N", 1.0, 0.3333, 0.4668], ["Ga", 0.1667, 0.6667, 0.4257], ["Ga", 0.3333, 1.0, 0.4257], ["Ga", 0.1667, 0.1667, 0.4257], ["Ga", 0.3333, 0.5, 0.4257], ["Ga", 0.5, 0.8333, 0.4257], ["Ga", 0.5, 0.3333, 0.4257], ["Ga", 0.6667, 0.6667, 0.4257], ["Ga", 0.8333, 1.0, 0.4257], ["Ga", 0.6667, 0.1667, 0.4257], ["Ga", 0.8333, 0.5, 0.4257], ["Ga", 0.0, 0.8333, 0.4257], ["Ga", 1.0, 0.3333, 0.4257], ["N", 0.0, 0.5, 0.4123], ["N", 0.1667, 0.8333, 0.4123], ["N", 0.0, 0.0, 0.4123], ["N", 0.1667, 0.3333, 0.4123], ["N", 0.3333, 0.6667, 0.4123], ["N", 0.3333, 0.1667, 0.4123], ["N", 0.5, 0.5, 0.4123], ["N", 0.6667, 0.8333, 0.4123], ["N", 0.5, 0.0, 0.4123], ["N", 0.6667, 0.3333, 0.4123], ["N", 0.8333, 0.6667, 0.4123], ["N", 0.8333, 0.1667, 0.4123], ["Ga", 0.0, 0.5, 0.3711], ["Ga", 0.1667, 0.8333, 0.3711], ["Ga", 0.0, 0.0, 0.3711], ["Ga", 0.1667, 0.3333, 0.3711], ["Ga", 0.3333, 0.6667, 0.3711], ["Ga", 0.3333, 0.1667, 0.3711], ["Ga", 0.5, 0.5, 0.3711], ["Ga", 0.6667, 0.8333, 0.3711], ["Ga", 0.5, 0.0, 0.3711], ["Ga", 0.6667, 0.3333, 0.3711], ["Ga", 0.8333, 0.6667, 0.3711], ["Ga", 0.8333, 0.1667, 0.3711], ["N", 0.1667, 0.6667, 0.3577], ["N", 0.3333, 1.0, 0.3577], ["N", 0.1667, 0.1667, 0.3577], ["N", 0.3333, 0.5, 0.3577], ["N", 0.5, 0.8333, 0.3577], ["N", 0.5, 0.3333, 0.3577], ["N", 0.6667, 0.6667, 0.3577], ["N", 0.8333, 1.0, 0.3577], ["N", 0.6667, 0.1667, 0.3577], ["N", 0.8333, 0.5, 0.3577], ["N", 0.0, 0.8333, 0.3577], ["N", 1.0, 0.3333, 0.3577], ["H", 0.3333, 1.0, 0.3363], ["H", 0.1667, 0.1667, 0.3363], ["H", 0.3333, 0.5, 0.3363], ["H", 0.5, 0.8333, 0.3363], ["H", 0.6667, 0.6667, 0.3363], ["H", 0.6667, 0.1667, 0.3363], ["H", 0.8333, 0.5, 0.3363], ["H", 0.0, 0.8333, 0.3363], ["H", 1.0, 0.3333, 0.3363], ["Ga", 0.0075, 0.5015, 0.0015], ["Ga", 0.1648, 0.832, 0.9995], ["Ga", 0.9989, 0.0016, 0.9964], ["Ga", 0.1717, 0.3334, 0.9961], ["Ga", 0.3341, 0.6696, 0.0011], ["Ga", 0.3408, 0.1685, 0.9976], ["Ga", 0.5013, 0.4979, 0.0014], ["Ga", 0.6717, 0.8321, 0.997], ["Ga", 0.5023, 0.9998, 0.9982], ["Ga", 0.6699, 0.336, 0.0017], ["Ga", 0.8346, 0.664, 0.0089], ["Ga", 0.8361, 0.1741, 0.9986], ["N", 0.1693, 0.6706, 0.0149], ["N", 0.3345, 0.9989, 0.0119], ["N", 0.17, 0.1645, 0.0112], ["N", 0.3351, 0.5012, 0.0129], ["N", 0.5062, 0.8351, 0.0123], ["N", 0.501, 0.3323, 0.0144], ["N", 0.6677, 0.6665, 0.0141], ["N", 0.835, 0.0032, 0.0117], ["N", 0.666, 0.167, 0.0133], ["N", 0.8398, 0.4999, 0.0155], ["N", 0.9997, 0.8365, 0.0134], ["N", 0.0069, 0.3338, 0.013], ["Ga", 0.1672, 0.6675, 0.055], ["Ga", 0.3342, 0.0006, 0.0534], ["Ga", 0.1674, 0.1668, 0.0528], ["Ga", 0.332, 0.4993, 0.0539], ["Ga", 0.5014, 0.8342, 0.0536], ["Ga", 0.4991, 0.3323, 0.0547], ["Ga", 0.6644, 0.6673, 0.0553], ["Ga", 0.8339, 0.0007, 0.053], ["Ga", 0.6664, 0.1657, 0.0541], ["Ga", 0.8343, 0.498, 0.0561], ["Ga", 0.0027, 0.837, 0.0549], ["Ga", 0.0014, 0.3324, 0.0538], ["N", 0.0, 0.5, 0.068], ["N", 0.1667, 0.8333, 0.068], ["N", 0.0, 0.0, 0.068], ["N", 0.1667, 0.3333, 0.068], ["N", 0.3333, 0.6667, 0.068], ["N", 0.3333, 0.1667, 0.068], ["N", 0.5, 0.5, 0.068], ["N", 0.6667, 0.8333, 0.068], ["N", 0.5, 0.0, 0.068], ["N", 0.6667, 0.3333, 0.068], ["N", 0.8333, 0.6667, 0.068], ["N", 0.8333, 0.1667, 0.068], ["Ga", 0.0, 0.5, 0.1091], ["Ga", 0.1667, 0.8333, 0.1091], ["Ga", 0.0, 0.0, 0.1091], ["Ga", 0.1667, 0.3333, 0.1091], ["Ga", 0.3333, 0.6667, 0.1091], ["Ga", 0.3333, 0.1667, 0.1091], ["Ga", 0.5, 0.5, 0.1091], ["Ga", 0.6667, 0.8333, 0.1091], ["Ga", 0.5, 0.0, 0.1091], ["Ga", 0.6667, 0.3333, 0.1091], ["Ga", 0.8333, 0.6667, 0.1091], ["Ga", 0.8333, 0.1667, 0.1091], ["N", 0.1667, 0.6667, 0.1226], ["N", 0.3333, 1.0, 0.1226], ["N", 0.1667, 0.1667, 0.1226], ["N", 0.3333, 0.5, 0.1226], ["N", 0.5, 0.8333, 0.1226], ["N", 0.5, 0.3333, 0.1226], ["N", 0.6667, 0.6667, 0.1226], ["N", 0.8333, 1.0, 0.1226], ["N", 0.6667, 0.1667, 0.1226], ["N", 0.8333, 0.5, 0.1226], ["N", 0.0, 0.8333, 0.1226], ["N", 1.0, 0.3333, 0.1226], ["Ga", 0.1667, 0.6667, 0.1637], ["Ga", 0.3333, 1.0, 0.1637], ["Ga", 0.1667, 0.1667, 0.1637], ["Ga", 0.3333, 0.5, 0.1637], ["Ga", 0.5, 0.8333, 0.1637], ["Ga", 0.5, 0.3333, 0.1637], ["Ga", 0.6667, 0.6667, 0.1637], ["Ga", 0.8333, 1.0, 0.1637], ["Ga", 0.6667, 0.1667, 0.1637], ["Ga", 0.8333, 0.5, 0.1637], ["Ga", 0.0, 0.8333, 0.1637], ["Ga", 1.0, 0.3333, 0.1637], ["N", 0.0, 0.5, 0.1771], ["N", 0.1667, 0.8333, 0.1771], ["N", 0.0, 0.0, 0.1771], ["N", 0.1667, 0.3333, 0.1771], ["N", 0.3333, 0.6667, 0.1771], ["N", 0.3333, 0.1667, 0.1771], ["N", 0.5, 0.5, 0.1771], ["N", 0.6667, 0.8333, 0.1771], ["N", 0.5, 0.0, 0.1771], ["N", 0.6667, 0.3333, 0.1771], ["N", 0.8333, 0.6667, 0.1771], ["N", 0.8333, 0.1667, 0.1771], ["Ga", 0.0, 0.5, 0.2182], ["Ga", 0.1667, 0.8333, 0.2182], ["Ga", 0.0, 0.0, 0.2182], ["Ga", 0.1667, 0.3333, 0.2182], ["Ga", 0.3333, 0.6667, 0.2182], ["Ga", 0.3333, 0.1667, 0.2182], ["Ga", 0.5, 0.5, 0.2182], ["Ga", 0.6667, 0.8333, 0.2182], ["Ga", 0.5, 0.0, 0.2182], ["Ga", 0.6667, 0.3333, 0.2182], ["Ga", 0.8333, 0.6667, 0.2182], ["Ga", 0.8333, 0.1667, 0.2182], ["N", 0.1667, 0.6667, 0.2317], ["N", 0.3333, 1.0, 0.2317], ["N", 0.1667, 0.1667, 0.2317], ["N", 0.3333, 0.5, 0.2317], ["N", 0.5, 0.8333, 0.2317], ["N", 0.5, 0.3333, 0.2317], ["N", 0.6667, 0.6667, 0.2317], ["N", 0.8333, 1.0, 0.2317], ["N", 0.6667, 0.1667, 0.2317], ["N", 0.8333, 0.5, 0.2317], ["N", 0.0, 0.8333, 0.2317], ["N", 1.0, 0.3333, 0.2317], ["H", 0.3333, 1.0, 0.2531], ["H", 0.1667, 0.1667, 0.2531], ["H", 0.3333, 0.5, 0.2531], ["H", 0.5, 0.8333, 0.2531], ["H", 0.6667, 0.6667, 0.2531], ["H", 0.6667, 0.1667, 0.2531], ["H", 0.8333, 0.5, 0.2531], ["H", 0.0, 0.8333, 0.2531], ["H", 1.0, 0.3333, 0.2531], ["O", 0.397, 0.0824, 0.6796], ["Ta", 0.2605, 0.2265, 0.8544], ["O", 0.2022, 0.51, 0.617], ["Nd", 0.6396, 0.1737, 0.6594], ["O", 0.3307, 0.4242, 0.8561], ["Nd", 0.9113, 0.9394, 0.6732], ["O", 0.6425, 0.0334, 0.8424], ["O", 0.5825, 0.5065, 0.7657], ["O", 0.381, 0.1845, 0.9588], ["O", 0.2993, 0.8226, 0.9161], ["O", 0.7782, 0.2779, 0.6192], ["O", 0.1464, 0.4897, 0.6834], ["Ta", 0.0494, 0.7264, 0.7566], ["O", 0.4425, 0.2538, 0.8558], ["O", 0.5204, 0.5605, 0.6288], ["O", 0.5436, 0.3302, 0.6527], ["Ta", 0.7871, 0.163, 0.8674], ["Ta", 0.2622, 0.9414, 0.6511], ["O", 0.3658, 0.9512, 0.8149], ["O", 0.5864, 0.0759, 0.7237], ["O", 0.7987, 0.6275, 0.6271], ["O", 0.0531, 0.9042, 0.7557], ["O", 0.1997, 0.3321, 0.9585], ["O", 0.865, 0.2372, 0.9034], ["O", 0.1655, 0.7892, 0.6243], ["Ta", 0.7694, 0.1041, 0.7209], ["O", 0.6907, 0.7571, 0.8467], ["O", 0.0178, 0.6001, 0.858], ["Nd", 0.5784, 0.5131, 0.8694], ["O", 0.156, 0.9994, 0.8469], ["O", 0.1701, 0.5357, 0.9133], ["O", 0.7574, 0.2888, 0.7943], ["O", 0.0944, 0.8849, 0.6698], ["O", 0.9026, 0.9542, 0.799], ["Nd", 0.9392, 0.2331, 0.7971], ["O", 0.5131, 0.493, 0.963], ["O", 0.0178, 0.5161, 0.9635], ["O", 0.5063, 0.9963, 0.959], ["Ta", 0.4082, 0.2719, 0.6847], ["O", 0.2198, 0.2165, 0.6877], ["Nd", 0.1374, 0.4782, 0.8635], ["Ta", 0.6674, 0.5473, 0.657], ["O", 0.5258, 0.6552, 0.8977], ["O", 0.6896, 0.8177, 0.959], ["O", 0.302, 0.7051, 0.8543], ["O", 0.7864, 0.4927, 0.675], ["Ta", 0.5435, 0.3696, 0.9379], ["O", 0.9229, 0.0449, 0.7172], ["Nd", 0.1517, 0.8176, 0.8765], ["Ta", 0.1599, 0.6708, 0.939], ["Nd", 0.5357, 0.8172, 0.8677], ["O", 0.686, 0.5213, 0.8247], ["O", 0.4383, 0.2186, 0.7854], ["Ta", 0.9154, 0.9761, 0.7589], ["O", 0.3105, 0.6728, 0.9629], ["O", 0.9923, 0.9855, 0.9575], ["O", 0.5547, 0.0025, 0.9002], ["Nd", 0.2111, 0.0095, 0.7992], ["O", 0.2455, 0.7709, 0.7586], ["O", 0.1252, 0.1778, 0.883], ["O", 0.7751, 0.9857, 0.8858], ["O", 0.5, 0.308, 0.7179], ["Nd", 0.3671, 0.8632, 0.7166], ["O", 0.7592, 0.7976, 0.7505], ["O", 0.0725, 0.7452, 0.7984], ["O", 0.6946, 0.512, 0.9159], ["O", 0.7577, 0.0697, 0.6805], ["Nd", 0.0337, 0.6176, 0.6753], ["O", 0.2917, 0.7947, 0.6701], ["Nd", 0.7306, 0.0117, 0.9333], ["O", 0.9671, 0.8572, 0.8941], ["O", 0.9372, 0.001, 0.6288], ["Nd", 0.6764, 0.6963, 0.7992], ["Nd", 0.8837, 0.7596, 0.934], ["O", 0.4585, 0.7313, 0.7054], ["Nd", 0.1767, 0.1513, 0.9294], ["O", 0.4809, 0.0067, 0.6295], ["Nd", 0.3731, 0.5444, 0.9327], ["Nd", 0.3541, 0.3934, 0.7832], ["Nd", 0.8905, 0.5178, 0.8184], ["Nd", 0.1227, 0.3148, 0.7172], ["O", 0.5811, 0.2291, 0.9207], ["O", 0.4454, 0.631, 0.7975], ["O", 0.8866, 0.2913, 0.7235], ["Ta", 0.4368, 0.032, 0.9243], ["O", 0.0871, 0.4633, 0.8115], ["O", 0.9992, 0.6443, 0.9177], ["O", 0.2017, 0.2164, 0.8166], ["O", 0.9423, 0.1972, 0.8455], ["O", 0.2772, 0.0907, 0.6277], ["O", 0.4752, 0.4799, 0.6812], ["Nd", 0.9183, 0.9534, 0.856], ["Nd", 0.2863, 0.7134, 0.8053], ["O", 0.7589, 0.3097, 0.8556], ["O", 0.2907, 0.0445, 0.907], ["Nd", 0.356, 0.607, 0.6639], ["O", 0.0695, 0.1852, 0.7629], ["O", 0.0804, 0.7139, 0.7171], ["Nd", 0.6445, 0.3415, 0.758], ["O", 0.6931, 0.3906, 0.9652], ["O", 0.7846, 0.0534, 0.7602], ["O", 0.7234, 0.7107, 0.6792], ["O", 0.8272, 0.1991, 0.9611], ["Nd", 0.5555, 0.1748, 0.8244], ["O", 0.8826, 0.559, 0.7625], ["Nd", 0.5556, 0.6084, 0.7248], ["O", 0.3229, 0.4516, 0.7391], ["O", 0.4028, 0.3586, 0.9131], ["O", 0.1282, 0.8067, 0.9617], ["Nd", 0.8467, 0.3923, 0.9301]]}, "definitions": "The barrier for holes is the channel's valence edge less the insulator's, and that for electrons is the insulator's conduction edge less the channel's. By our own rule, the glass's valence edge passes over one filled level for every 20 anions, which in oxides usually puts it 0.2 to 0.7 eV under the highest, and with nitrogen can put it further. Its conduction edge passes over up to as many empty levels that are spread over fewer than ten atoms.", "notes_on_the_results": {"known_limit": "Against 12 measured cases on GaN and SiC, ten of this method's conduction edges were within about 0.8 eV, as often high as low. MgO's was about 3 eV too low, and that of an oxide of Al and Ti 1.5 eV too high. So a change in the barrier for electrons between insulators was no better than predicting none. Where our DFT code holds a lanthanide's 4f shell in the core, it uses pslibrary's PAW files with an added f projector. That projector was set by agreement with VASP, so a repeat in VASP isn't wholly independent. "}, "run_times": ["r²SCAN and HSE06 on the channel's crystal in our DFT code (4 atoms): 11 s on 16 vCPUs (Intel Xeon).", "melt, quench and vibrations of the glass with PET-MAD, 6 runs (95 atoms): 1,737 to 1,846 s each on 4 vCPUs (AMD EPYC).", "r²SCAN relaxation of the glass in our DFT code, 6 runs (95 atoms): 216 to 646 s each on 16 vCPUs (AMD EPYC, Intel Xeon).", "levels of the glass in our DFT code, once with HSE06 and twice with dielectric-dependent PBE0, 6 runs (95 atoms): 263 to 421 s each on 16 vCPUs (AMD EPYC, Intel Xeon).", "melt and quench of the insulator on the channel with PET-MAD, 10 runs (278 atoms): 672 to 1,370 s each on 16 vCPUs (AMD EPYC, Intel Xeon).", "r²SCAN relaxation of the stack in our DFT code, 10 runs (368 atoms): 558 to 1,104 s each on 16 vCPUs (AMD EPYC, Intel Xeon)."]}